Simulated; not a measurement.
{"formula": "PdCr3Te8", "space_group": "R-3m", "property": "magnetocrystalline anisotropy and orbital moments", "method": {"name": "r²SCAN with spin–orbit coupling, in the projected form, by second variation, summed by tetrahedra, without the spins' canting", "program": "dft", "known_error": "On 20 ferromagnetic metals in our tests, given their measured structures and orders, it had the measured easy direction for 16 and the anisotropy constant within a factor of two for 10, but another order can reverse its sign. r²SCAN has no unique form for spins that can tilt. On 60 random magnets with small cells, in the DFT code but with smearing, older PAW data and coarser k-meshes, the spin–orbit part in its multicollinear form, which we trust less, differed from the projected form's by a median of 21%, and had the other sign for 6."}, "notes": ["These values belong to the calculated collinear order, which may well not be the real one, and another order would have others.", "The anisotropy is for 0 K, and includes the dipolar energy. We haven't tested the orbital moments against measurements.", "An element's sites are numbered as they come in the structure.", "The remaining notes are on the crystal's structure and ground state.", "r²SCAN+rVV10 can give a metal moments that are too large, or that the real one lacks, and can choose the wrong order."], "structure": {"cell": {"a": 7.603, "c": 19.124}, "sites": [["Pd", "3a", 0, 0, 0], ["Cr", "9e", 0.5, 0, 0], ["Te", "6c", 0, 0, 0.251], ["Te", "18h", 0.1661, 0.8339, 0.5847]], "relaxed_in": "r²SCAN+rVV10", "starting_structure": "a calculated one from the Alexandria database"}, "values": {"anisotropy_constant_MJ_per_m3": -0.73, "anisotropy_energy_meV_per_magnetic_atom": -0.48, "easy_plane_at_right_angles_to": "c", "direction_is_clear_of_the_k_point_error": true, "field_that_turns_it_out_of_the_plane_T": 6.4, "spin_magnetisation_T": 0.28, "orbital_moments_μB": {"spins along c": {"Pd": -0.006, "Cr": 0.008, "Te1": 0.011, "Te2": 0.002}, "spins along a": {"Pd": -0.012, "Cr": 0.012, "Te1": 0.016, "Te2": 0.004}}}, "ground_state": {"method": "r²SCAN+rVV10", "program": "dft", "energy_above_hull_meV_per_atom": 43, "magnetic_order": "ferromagnetic"}, "notes_on_the_results": {"notes": ["Spin–orbit coupling is added to the collinear state by second variation. In r²SCAN the spin moments within atomic spheres are Cr 2.94, Te1 −0.17, Te2 −0.12 μB.", "The spins lie in the plane at right angles to c. Along c they cost 0.48 meV per magnetic atom more, so K = −0.73 MJ/m³, to within about 0.19 from the k-points and how they are summed.", "In meV per magnetic atom, the energy along a less that along c is made of −0.52 from spin–orbit coupling in second variation with smearing, +0.07 from removing the smearing and −0.03 from the dipolar fields between the atoms (without a sample's shape). Half the change in each element's spin–orbit energy is Pd −0.01, Cr +0.01, Te −0.38. That splits what two elements cause together equally between them, and would add up to the first part if second order were exact.", "Orbital moments are means over a site's atoms, projected on orthogonalised (Löwdin) atomic orbitals, in second variation, and positive where parallel to the atom's spin.", "As a magnet it has no easy axis, and so no magnetic hardness.", "The dipolar part is summed over the spin density of the run without spin–orbit coupling. It leaves out each atom's field on itself, taking an atom to be all the points that lie nearest to it.", "In its projected form, r²SCAN sees the spin density only along the direction that is being tested, so a tilt of the spins away from that direction has no exchange field. Symmetry lets the spins cant when they lie along some of these directions. The projected form leaves out the energy of that canting, which can exceed the whole anisotropy, and reverse its sign.", "The finest k-mesh has 3,375 points. The directions' energies are summed on it by tetrahedra, which have no smearing but converge more slowly with the k-mesh. The density, the spin and orbital moments and the elements' shares have a Gaussian smearing of 0.1 eV. The PAW data and the cutoff, of 528 eV, are the defaults of the DFT code."]}, "run_times": {"this_property": ["r²SCAN single point (12 atoms, 5×5×5 k-mesh, spin-polarised): 3.0 min on 4 vCPUs (Intel Xeon).", "NumPy and SciPy, dipolar sum over the spin density: 1.7 min on 4 vCPUs (Intel Xeon).", "r²SCAN single point with force-theorem magnetic anisotropy, continued from the converged state, 2 runs (12 atoms, 5×5×5 k-mesh, spin-polarised): 7.5 min (10×10×10 k-mesh for the non-self-consistent bands) and 9.8 min (15×15×15 k-mesh for the non-self-consistent bands) on 4 vCPUs (Intel Xeon).", "Together these used 88 vCPU-minutes."]}}